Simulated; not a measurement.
{"formula": "Al2S3", "space_group": "C2/m", "property": "electric field gradients and quadrupole couplings", "method": {"name": "r²SCAN", "program": "dft", "known_error": "In our tests on 74 crystals, 83 quadrupole couplings of various elements lay typically 10% from the measured ones, and within 25% four times in five, though small ones can be far off."}, "notes": ["The gradients are for atoms at rest. Vzz is the tensor's principal value of largest size. A coupling is the size of eQVzz/h, for the isotope's tabulated quadrupole moment Q (Stone, IAEA, INDC(NDS)-0833, 2021). A site's number counts its element's sites in the structure's order.", "The remaining notes are on the crystal's structure and ground state.", "The gap in r²SCAN is typically 20 to 30% too narrow, by our tests."], "caution": "The crystal's structure or ground state is in some doubt; see the notes after the results.", "values": {"sites": {"Al1": {"Vzz_1e21_V_per_m2": 0.82, "asymmetry": 0.65, "Vzz_axis": "at 63° to its shortest bond (to S)", "isotope": "27Al", "quadrupole_coupling_size_MHz": 2.92, "highest_NQR_line_MHz": 0.818}, "Al2": {"Vzz_1e21_V_per_m2": 0.96, "asymmetry": 0.62, "Vzz_axis": "towards a neighbouring S", "isotope": "27Al", "quadrupole_coupling_size_MHz": 3.42, "highest_NQR_line_MHz": 0.963}, "S1": {"Vzz_1e21_V_per_m2": 3.53, "asymmetry": 0.28, "isotope": "33S", "quadrupole_coupling_size_MHz": 5.93, "highest_NQR_line_MHz": 3.0}, "S2": {"Vzz_1e21_V_per_m2": -9.11, "asymmetry": 0.31, "isotope": "33S", "quadrupole_coupling_size_MHz": 15.3, "highest_NQR_line_MHz": 7.77}, "S3": {"Vzz_1e21_V_per_m2": -12.4, "asymmetry": 0.07, "isotope": "33S", "quadrupole_coupling_size_MHz": 20.8, "highest_NQR_line_MHz": 10.4}}}, "structure": {"cell": {"a": 15.358, "b": 3.607, "c": 6.984, "beta": 102.96}, "sites": [["Al", "4i", 0.0874, 0, 0.2994], ["Al", "4i", 0.3389, 0, 0.1828], ["S", "4i", 0.1727, 0, 0.0652], ["S", "4i", 0.1734, 0, 0.6054], ["S", "4i", 0.4998, 0, 0.754]], "relaxed_in": "r²SCAN", "starting_structure": "a calculated one from the Open Quantum Materials Database"}, "ground_state": {"method": "r²SCAN", "program": "dft", "energy_above_hull_meV_per_atom": 28, "magnetic_order": "none"}, "notes_on_the_results": {"notes": ["By Löwdin's projections, Al1's p orbital along the axis of Vzz holds 0.52 electrons, and the two across it 0.52 each on average; Al2's p orbital along the axis of Vzz holds 0.55 electrons, and the two across it 0.56 each on average. These counts move charge from anions to cations, so they compare only between sites with like neighbours, and to about 0.03 electron. In our tests an imbalance of under 0.2 electron followed the gradient poorly.", "The remaining notes are on the crystal's structure and ground state.", "The crystal lies 28 meV per atom above another structure of this formula, one from the Materials Project in space group I4_1/amd."]}, "run_times": {"this_property": ["r²SCAN single point with electric field gradients (10 atoms, 200 k-points): 10 s on 4 vCPUs (Intel Xeon).", "r²SCAN single point (10 atoms, 200 k-points): 13 s on 4 vCPUs (Intel Xeon).", "Together these used 92 vCPU-seconds."]}}